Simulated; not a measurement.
{"formula": "Na3BiSiO4(CO3)", "space_group": "P2_1/m", "property": "Bader charges", "method": {"name": "r²SCAN, with Bader's analysis of the density", "program": "our DFT code", "known_error": "In our tests on over 100 crystals, our DFT code's and VASP's mean charges of an element differed by 0.01 e in the median, and by about 0.3 e at most, in perchlorates, where our DFT code's match a calculation with all the electrons."}, "notes": ["Sites are numbered by element in the order of the structure's list, and are given only where an element's atoms differ by 0.05 e or more.", "A Bader charge is not an oxidation state: in a salt it's usually smaller, and in an alloy it also counts how the atoms share the space.", "Our own script averages the atoms' charges, and gives any maximum of the density on a bond between two like atoms of a non-metal or metalloid to those atoms.", "The values leave out spin–orbit coupling.", "The remaining notes are on the crystal's structure and ground state.", "With spin–orbit coupling a gap in r²SCAN is usually too narrow, so it needn't be nearer the real one than the gap without."], "values": {"mean_charges_e": {"Na": 0.89, "Bi": 1.99, "Si": 3.29, "C": 2.33, "O": -1.47}, "charges_of_unlike_sites_e": {"O1": -1.53, "O2": -1.34, "O3": -1.57, "O4": -1.37, "O5": -1.32, "O6": -1.58}, "mean_basin_volumes_Å3": {"Na": 8.8, "Bi": 18.3, "Si": 2.9, "C": 3.7, "O": 17.0}}, "structure": {"cell": {"a": 5.114, "b": 7.078, "c": 9.404, "beta": 91.65}, "sites": [["Na", "2e", 0.2231, 0.25, 0.4133], ["Na", "4f", 0.2452, 0.507, 0.7481], ["Bi", "2e", 0.764, 0.25, 0.8703], ["Si", "2e", 0.2899, 0.25, 0.1001], ["C", "2e", 0.7308, 0.25, 0.5537], ["O", "2e", 0.1825, 0.25, 0.9314], ["O", "2e", 0.5115, 0.25, 0.618], ["O", "2e", 0.6099, 0.25, 0.0956], ["O", "2e", 0.7334, 0.25, 0.4174], ["O", "2e", 0.9505, 0.25, 0.6261], ["O", "4f", 0.1924, 0.0665, 0.1882]], "relaxed_in": "r²SCAN", "starting_structure": "a calculated one from the Materials Project"}, "ground_state": {"method": "r²SCAN", "program": "our DFT code", "energy_above_hull_meV_per_atom": 13, "magnetic_order": "none"}, "notes_on_the_results": {"notes": ["The remaining notes are on the crystal's structure and ground state.", "Without spin–orbit coupling, a wide gap in r²SCAN of an oxide of Bi is typically within about 10% of the measured edge of absorption."]}, "run_times": {"this_property": ["Our DFT code, r²SCAN single point with Bader charges (26 atoms, 120 k-points): 17 s on 16 vCPUs (Intel Xeon)."]}}